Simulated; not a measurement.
{"series": "Cr on Cd's site in different crystals", "what_changes": "the host, in order of its band gap", "about": "These values are gathered from the members' own records, and the series may have further members that aren't given here. A pair of members is compared in the methods that have both. The methods disagree on it if two put it in opposite orders, each by more than any stated margin, and it's otherwise too close to tell if one is within that margin. Signs are counted likewise. A percentage is null where the mean size is within the margin. Agreement between methods doesn't show that they're right.", "quantities": [{"quantity": "the donor level, at which it stops being positive, in eV below the conduction-band bottom", "methods_and_checks": ["Each member is one guest atom in a supercell at one k-point, corrected for the cell's size, and usually by a larger cell in r²SCAN, which in narrow gaps has four. With VASP its structures were searched for in PBEsol and relaxed in r²SCAN, with rVV10 where that is named. The hybrids HSE06 and DD-RSH-CAM, in our DFT code, start mainly from those and from each other's, and r²SCAN's levels are set against HSE06's band edges, so the three aren't independent. Spin–orbit coupling is left out. Where an element has several sites, members may be on different ones. A value that isn't settled is left out, and the members' own records have further doubts. On 104 measured levels r²SCAN was 14% of the gap off on average, which passed our mark. It missed on 3d metals on a site and in Ge. On 105 measured levels HSE06 was 13% of the gap off on average, which passed our mark. It missed on 3d metals on a site, on interstitials and in Ge. On 98 measured levels DD-RSH-CAM was 16% of the gap off on average, which passed our mark. It missed on 3d metals on a site, on interstitials, in Ge, on single acceptors, on interstitial hydrogen and on 3d metals. The tests of the method as it's run here weren't blind: the calculation, and our rules for which values count, were refined after results on those cases had been seen, though nothing was fitted to them. In earlier blind tests against measurement, all three passed our mark on hydrogen and missed it on single donors, and r²SCAN passed it on 3d metals and missed it on single acceptors. A level in the gap is never negative, so the tally of signs says nothing here."], "members": [{"member": "CdSe (P6_3mc)", "r²SCAN+rVV10": 0.83, "HSE06": 1.18, "DD-RSH-CAM": 1.88}, {"member": "CdTe (F-43m)", "note": "It isn't settled in DD-RSH-CAM.", "r²SCAN+rVV10": 1.18, "HSE06": 1.54}, {"member": "CdS (F-43m)", "r²SCAN": 0.89, "HSE06": 1.25, "DD-RSH-CAM": 1.88}, {"member": "CdS (P6_3mc)", "r²SCAN+rVV10": 1.07, "HSE06": 1.4, "DD-RSH-CAM": 2.01}, {"member": "Mg3CdTe4 (P-43m)", "r²SCAN+rVV10": 2.09, "HSE06": 2.47, "DD-RSH-CAM": 3.31}], "agreement": {"margin": 0.05, "all methods": {"on_each_member's_sign": {"agree": 5, "disagree": 0}, "on_each_pair's_order": {"agree": 8, "disagree": 0, "too_close_to_tell": 1}}, "r²SCAN+rVV10 against HSE06": {"on_each_member's_sign": {"agree": 4, "disagree": 0}, "on_each_pair's_order": {"agree": 6, "disagree": 0}, "mean_difference": -0.355, "mean_absolute_difference_as_percent_of_the_mean_size": 21.5, "mean_absolute_difference_in_changes_between_members_as_percent_of_their_mean_size": 4.0}, "DD-RSH-CAM against HSE06": {"on_each_member's_sign": {"agree": 4, "disagree": 0}, "on_each_pair's_order": {"agree": 5, "disagree": 0, "too_close_to_tell": 1}, "mean_difference": 0.695, "mean_absolute_difference_as_percent_of_the_mean_size": 44.1, "mean_absolute_difference_in_changes_between_members_as_percent_of_their_mean_size": 18.9}}}, {"quantity": "the acceptor level, at which it turns negative, in eV above the valence-band top", "methods_and_checks": ["Each member is one guest atom in a supercell at one k-point, corrected for the cell's size, and usually by a larger cell in r²SCAN, which in narrow gaps has four. With VASP its structures were searched for in PBEsol and relaxed in r²SCAN, with rVV10 where that is named. The hybrids HSE06 and DD-RSH-CAM, in our DFT code, start mainly from those and from each other's, and r²SCAN's levels are set against HSE06's band edges, so the three aren't independent. Spin–orbit coupling is left out. Where an element has several sites, members may be on different ones. A value that isn't settled is left out, and the members' own records have further doubts. On 104 measured levels r²SCAN was 14% of the gap off on average, which passed our mark. It missed on 3d metals on a site and in Ge. On 105 measured levels HSE06 was 13% of the gap off on average, which passed our mark. It missed on 3d metals on a site, on interstitials and in Ge. On 98 measured levels DD-RSH-CAM was 16% of the gap off on average, which passed our mark. It missed on 3d metals on a site, on interstitials, in Ge, on single acceptors, on interstitial hydrogen and on 3d metals. The tests of the method as it's run here weren't blind: the calculation, and our rules for which values count, were refined after results on those cases had been seen, though nothing was fitted to them. In earlier blind tests against measurement, all three passed our mark on hydrogen and missed it on single donors, and r²SCAN passed it on 3d metals and missed it on single acceptors. A level in the gap is never negative, so the tally of signs says nothing here."], "members": [{"member": "CdSe (P6_3mc)", "note": "None was found in each method."}, {"member": "CdTe (F-43m)", "r²SCAN+rVV10": 1.25, "HSE06": 1.29, "DD-RSH-CAM": 1.77}, {"member": "CdS (F-43m)", "note": "None was found in each method."}, {"member": "CdS (P6_3mc)", "note": "None was found in each method."}, {"member": "Mg3CdTe4 (P-43m)", "r²SCAN+rVV10": 1.85, "HSE06": 1.88, "DD-RSH-CAM": 2.51}], "agreement": {"margin": 0.05, "all methods": {"on_each_member's_sign": {"agree": 2, "disagree": 0}, "on_each_pair's_order": {"agree": 1, "disagree": 0}}, "HSE06 against r²SCAN+rVV10": {"on_each_member's_sign": {"agree": 2, "disagree": 0}, "on_each_pair's_order": {"agree": 1, "disagree": 0}, "mean_difference": 0.035, "mean_absolute_difference_as_percent_of_the_mean_size": 2.3, "mean_absolute_difference_in_changes_between_members_as_percent_of_their_mean_size": 1.7}, "DD-RSH-CAM against r²SCAN+rVV10": {"on_each_member's_sign": {"agree": 2, "disagree": 0}, "on_each_pair's_order": {"agree": 1, "disagree": 0}, "mean_difference": 0.59, "mean_absolute_difference_as_percent_of_the_mean_size": 38.1, "mean_absolute_difference_in_changes_between_members_as_percent_of_their_mean_size": 23.3}}}, {"quantity": "formation energy from the elements at 0 K, with the Fermi level in mid-gap, in eV", "methods_and_checks": ["The guest comes from its element at 0 K, and any atom that it replaces returns to its own, so no compound limits their chemical potentials. The Fermi level is in the middle of HSE06's gap, and each method has its own lowest charge there. The elements have r²SCAN's structures and magnetic orders in each method, but for weak moments and moves worth under 0.05 eV, and any change that r²SCAN found in a larger supercell is added in each. Unless it's noted otherwise, the r²SCAN and rev-vdW-DF2 values are VASP's, shifted by our DFT code's difference from it on single points in r²SCAN. The HSE06 value comes from the same code and supercells as its levels, with no dispersion forces. The rev-vdW-DF2 value comes from single points in VASP on r²SCAN's structures and spins, at each charge within 0.5 eV of the lowest in r²SCAN. HSE06's and rev-vdW-DF2's formation energies haven't been checked against measurements."], "members": [{"member": "CdSe (P6_3mc)", "note": "The charge in mid-gap is 0 in r²SCAN+rVV10, 0 in HSE06, +1 in rev-vdW-DF2. HSE06's value rests on elemental Cr, and a hybrid is poorly suited to a magnetic metal.", "r²SCAN+rVV10": 0.94, "HSE06": 0.39, "rev-vdW-DF2": 1.15}, {"member": "CdTe (F-43m)", "note": "HSE06's value rests on elemental Cr, and a hybrid is poorly suited to a magnetic metal.", "r²SCAN+rVV10": 1.17, "HSE06": 0.71, "rev-vdW-DF2": 1.57}, {"member": "CdS (F-43m)", "note": "The charge in mid-gap is +1 in r²SCAN, 0 in HSE06, +1 in rev-vdW-DF2. HSE06's value rests on elemental Cr, and a hybrid is poorly suited to a magnetic metal.", "r²SCAN": 0.49, "HSE06": 0.18, "rev-vdW-DF2": 0.77}, {"member": "CdS (P6_3mc)", "note": "The charge in mid-gap is +1 in r²SCAN+rVV10, 0 in HSE06, +1 in rev-vdW-DF2. HSE06's value rests on elemental Cr, and a hybrid is poorly suited to a magnetic metal.", "r²SCAN+rVV10": 0.61, "HSE06": 0.13, "rev-vdW-DF2": 0.81}, {"member": "Mg3CdTe4 (P-43m)", "note": "HSE06's value rests on elemental Cr, and a hybrid is poorly suited to a magnetic metal.", "r²SCAN+rVV10": 1.22, "HSE06": 0.7, "rev-vdW-DF2": 1.65}], "agreement": {"margin": 0.1, "all methods": {"on_each_member's_sign": {"agree": 5, "disagree": 0}, "on_each_pair's_order": {"agree": 8, "disagree": 0, "too_close_to_tell": 2}}, "rev-vdW-DF2 against HSE06": {"on_each_member's_sign": {"agree": 5, "disagree": 0}, "on_each_pair's_order": {"agree": 8, "disagree": 0, "too_close_to_tell": 2}, "mean_difference": 0.768, "mean_absolute_difference_as_percent_of_the_mean_size": 182.0, "mean_absolute_difference_in_changes_between_members_as_percent_of_their_mean_size": 53.6}, "r²SCAN+rVV10 against HSE06": {"on_each_member's_sign": {"agree": 4, "disagree": 0}, "on_each_pair's_order": {"agree": 5, "disagree": 0, "too_close_to_tell": 1}, "mean_difference": 0.502, "mean_absolute_difference_as_percent_of_the_mean_size": 104.1, "mean_absolute_difference_in_changes_between_members_as_percent_of_their_mean_size": 15.1}}}]}